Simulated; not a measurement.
{"formula": "Tc4Si7", "space_group": "P-4c2", "property": "Bader charges", "method": {"name": "r²SCAN, with Bader's analysis of the density", "program": "our DFT code", "known_error": "In our tests on over 100 crystals, our DFT code's and VASP's mean charges of an element differed by 0.01 e in the median, and by about 0.3 e at most, in perchlorates, where our DFT code's match a calculation with all the electrons."}, "notes": ["Sites are numbered by element in the order of the structure's list, and are given only where an element's atoms differ by 0.05 e or more.", "A Bader charge is not an oxidation state: in a salt it's usually smaller, and in an alloy it also counts how the atoms share the space.", "Our own script averages the atoms' charges, and gives any maximum of the density on a bond between two like atoms of a non-metal or metalloid to those atoms.", "The remaining notes are on the crystal's structure and ground state.", "The crystal lies 13 meV per atom above another structure of this formula, one built by analogy with a form of Re₄Si₇, in space group Cm.", "A real form can lie above another if it is made at high pressure or temperature. DFT can also misrank two forms, as r²SCAN puts rutile above anatase, and hcp Co above bcc.", "In an intermetallic compound, boride, carbide or silicide of a transition metal, the gap in r²SCAN can be too wide as well as too narrow."], "structure": {"cell": {"a": 5.74, "c": 18.032}, "sites": [["Tc", "2a", 0, 0, 0.25], ["Tc", "2c", 0, 0, 0], ["Tc", "4h", 0.5, 0.5, 0.1306], ["Tc", "4i", 0, 0.5, 0.0647], ["Tc", "4i", 0, 0.5, 0.3077], ["Si", "4e", 0.3408, 0.3408, 0.25], ["Si", "8j", 0.1517, 0.1903, 0.3845], ["Si", "8j", 0.1535, 0.3298, 0.6839], ["Si", "8j", 0.2246, 0.3482, 0.959]], "relaxed_in": "r²SCAN", "starting_structure": "a calculated one from the Materials Project"}, "values": {"mean_charges_e": {"Tc": -0.52, "Si": 0.3}, "charges_of_unlike_sites_e": {"Tc1": -0.51, "Tc2": -0.48, "Tc3": -0.55, "Tc4": -0.49, "Tc5": -0.54, "Si1": 0.39, "Si2": 0.24, "Si3": 0.31, "Si4": 0.29}, "mean_basin_volumes_Å3": {"Tc": 15.7, "Si": 12.2}}, "ground_state": {"method": "r²SCAN", "program": "our DFT code", "energy_above_hull_meV_per_atom": 13, "magnetic_order": "none"}, "run_times": {"this_property": ["Our DFT code, r²SCAN single point with Bader charges (44 atoms, 64 k-points): 85 s on 16 vCPUs (AMD EPYC)."]}}